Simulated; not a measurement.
{"formula": "AcAgHg", "space_group": "P-6m2", "property": "relaxed structure and formation energy", "method": {"name": "r²SCAN", "program": "our DFT code", "known_error": "On alloys and other crystals with few anions or none in our tests, it missed measured formation enthalpies by 0.05 eV per atom and volumes by 1.5% on average."}, "notes": ["A learned potential took the relaxation's first steps, and DFT finished it. No distortion of lower symmetry was looked for, except any that an order of spins or orbitals brings, so the crystal may be unstable against one.", "The values with spin–orbit coupling rest on a further run, with no atom moved. All the others leave it out. In our tests on six compounds, our DFT code and VASP differed by 0.01 eV per atom on average in the coupling's effect on the formation energy.", "The hull is built from a list of measured and predicted phases of these elements, in the same method. Most of those were relaxed by a learned potential and then loosely by DFT, which in a few left the potential's cell as it was.", "In our tests the cohesive energies of 22 transition metals missed by 0.4 eV per atom on average, and a compound carries its elements' errors in proportion.", "The states at the Fermi level are averaged over about 0.1 eV.", "The formation energy is relative to fcc Ac, fcc Ag and solid Hg.", "Our list of phases has no other structure of this formula, so none was compared.", "Actinium has no stable isotope, so this crystal is radioactive."], "values": {"formation_energy_eV_per_atom": -0.47, "energy_above_hull_meV_per_atom": 0, "cohesive_energy_eV_per_atom": 2.76, "band_gap_eV": 0.0, "states_at_fermi_level_per_eV_per_atom": 0.56, "unenhanced_sommerfeld_coefficient_mJ_per_K2_per_mol_of_atoms": 1.31, "density_g_per_cm3": 10.64, "volume_Å3_per_atom": 27.87, "magnetic_order": "none", "formation_energy_with_spin_orbit_eV_per_atom": -0.508, "band_gap_with_spin_orbit_eV": 0.0, "states_at_fermi_level_with_spin_orbit_per_eV_per_atom": 0.62, "dimensions_of_bonding": 3, "is_polar": false, "nearest_neighbours_Å": {"Ag–Hg": 2.86, "Ac–Ag": 3.47}, "neighbours": {"Ac": "6 Ag at 3.47 Å, 6 Hg at 3.47 Å and 2 Ac at 3.92 Å", "Ag": "3 Hg at 2.86 Å and 6 Ac at 3.47 Å", "Hg": "3 Ag at 2.86 Å and 6 Ac at 3.47 Å"}, "shortest_distances_of_other_pairs_Å": {"Ag–Ag": 3.92, "Hg–Hg": 3.92}, "lowest_mixture_of_other_formulas": [{"formula": "Ac3Ag2Hg4", "space_group": "C2/m", "share_of_atoms": 0.5, "formation_energy_eV_per_atom": -0.503, "structure_is_from": "Alexandria"}, {"formula": "Ac3Ag4Hg2", "space_group": "C2/m", "share_of_atoms": 0.5, "formation_energy_eV_per_atom": -0.411, "structure_is_from": "Alexandria"}], "energy_above_that_mixture_meV_per_atom": -13}, "structure": {"cell": {"a": 4.962, "c": 3.921}, "sites": [["Ac", "1a", 0, 0, 0], ["Ag", "1d", "1/3", "2/3", 0.5], ["Hg", "1f", "2/3", "1/3", 0.5]], "relaxed_in": "r²SCAN", "before_relaxation": {"source": "a calculated one from the Open Quantum Materials Database", "space_group": "P-6m2", "cell": {"a": 5.013, "c": 3.868}, "sites": [["Ac", "1a", 0, 0, 0], ["Ag", "1d", "1/3", "2/3", 0.5], ["Hg", "1f", "2/3", "1/3", 0.5]]}}, "notes_on_the_results": {"notes": ["The relaxed crystal is itself among the listed phases, one from OQMD.", "No lower state came from starting with parallel or opposed spins."]}, "run_times": {"relaxation_and_ground_state": ["The learned potential PET-MAD, first guess at the structure, which DFT may not use (3 atoms): 11 s on 4 vCPUs (Intel Xeon).", "Our DFT code, r²SCAN single point, 11 runs: from 5 s (3 atoms, 480 k-points, light settings) to 91 s (6 atoms, 216 k-points, spin-polarised, light settings) on 4 vCPUs, summing to 5.1 min.", "Our DFT code, r²SCAN relaxation, 2 runs (3 atoms, 5 steps): 27 s (640 k-points) and 5.6 min (3,332 k-points) on 4 vCPUs.", "Our DFT code, r²SCAN single point with band energies (3 atoms, 640 k-points, bands at 213 k-points): 25 s on 4 vCPUs (Intel Xeon 6975P-C).", "Our DFT code, r²SCAN single point with density of states (3 atoms, 2,160 k-points): 70 s on 4 vCPUs (Intel Xeon Platinum 8259CL).", "Our DFT code, r²SCAN+SOC single point with density of states (3 atoms, 2,160 k-points): 2.4 min on 4 vCPUs (Intel Xeon 6975P-C).", "Together these used 61 vCPU-minutes."]}}